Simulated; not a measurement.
{"formula": "C12H13N5O2", "space_group": "P-1", "property": "band gap", "method": {"name": "HSE06, without phonons or spin–orbit coupling, but for the values that name the coupling", "program": "dft", "known_error": ""}, "notes": ["HSE06's band edges were sought on its k-mesh, at points where the ground state's bands lie at or near their edges, and where its own levels pointed to a narrower gap. So a place that symmetry doesn't fix is usually taken from those bands, and is only rough.", "Coordinates of k are in the reciprocal axes of the conventional cell."], "values": {"band_gap_eV": 2.76, "gap_type": "indirect, but nearly direct", "valence_top_at": "zone-boundary point k = (0.5, −0.5, 0.5)", "conduction_bottom_at": "zone-boundary point k = (0, 0.5, −0.5)", "least_direct_gap_eV": 2.77, "least_direct_gap_at": "near k = (0.33, 0.33, 0)", "band_gap_with_spin_orbit_eV": 2.76}, "structure": {"cell": {"a": 6.826, "b": 7.412, "c": 12.147, "alpha": 104.84, "beta": 93.66, "gamma": 103.17}, "sites": [["C", "2i", 0.0502, 0.2035, 0.3271], ["C", "2i", 0.0746, 0.1507, 0.6429], ["C", "2i", 0.125, 0.8522, 0.6178], ["C", "2i", 0.1286, 0.3239, 0.9663], ["C", "2i", 0.1519, 0.052, 0.286], ["C", "2i", 0.2541, 0.0214, 0.9089], ["C", "2i", 0.2775, 0.2165, 0.9157], ["C", "2i", 0.3934, 0.7691, 0.5201], ["C", "2i", 0.392, 0.9231, 0.8617], ["C", "2i", 0.4143, 0.7872, 0.1745], ["C", "2i", 0.4408, 0.9823, 0.1811], ["C", "2i", 0.4455, 0.3083, 0.8733], ["H", "2i", -0.0276, 0.2378, 0.9383], ["H", "2i", 0.0573, 0.4277, 0.6477], ["H", "2i", 0.1435, 0.4565, 0.9406], ["H", "2i", 0.1529, 0.3647, 0.0603], ["H", "2i", 0.1245, 0.9445, 0.9402], ["H", "2i", 0.2627, 0.3508, 0.5884], ["H", "2i", 0.289, 0.7115, 0.2084], ["H", "2i", 0.3397, 0.2356, 0.2263], ["H", "2i", 0.3385, 0.7763, 0.4355], ["H", "2i", 0.3703, 0.7713, 0.8569], ["H", "2i", 0.4668, 0.6512, 0.5118], ["H", "2i", 0.4674, 0.4593, 0.8764], ["H", "2i", 0.4968, 0.9054, 0.5683], ["O", "2i", 0.2247, 0.719, 0.5817], ["O", "2i", 0.2553, 0.4365, 0.2701], ["N", "2i", 0.0906, 0.8798, 0.3037], ["N", "2i", 0.0994, 0.3842, 0.318], ["N", "2i", 0.1374, 0.3245, 0.6268], ["N", "2i", 0.1863, 0.0229, 0.6025], ["N", "2i", 0.3104, 0.0937, 0.2286]], "relaxed_in": "r²SCAN+rVV10", "starting_structure": "a measured one from the Crystallography Open Database"}, "ground_state": {"method": "r²SCAN+rVV10", "program": "dft", "energy_above_hull_meV_per_atom": 247, "band_gap_eV": 1.87, "magnetic_order": "none"}, "notes_on_the_results": {"notes": ["Spin–orbit coupling doesn't change the gap in r²SCAN on this structure, and so is taken not to change HSE06's."]}, "run_times": {"this_property": ["HSE06 single point with band energies (64 atoms, 18 k-points, bands at 8 k-points): 26 s on 32 vCPUs (AMD EPYC).", "r²SCAN single point, 2 runs (64 atoms): 5 s (18 k-points) and 24 s (90 k-points) on 16 vCPUs (AMD EPYC).", "r²SCAN single point with band energies, 2 runs (64 atoms, 18 k-points): 25 s (bands at 90 k-points) and 28 s (bands at 62 k-points) on 16 vCPUs (AMD EPYC).", "r²SCAN+SOC single point with band energies (64 atoms, 18 k-points, with a search for the band edges over many further k-points): 31 s on 16 vCPUs (Intel Xeon).", "Together these used 44 vCPU-minutes.", "Of these, the runs added for a study of the band edges with spin–orbit coupling (methods run: r²SCAN, r²SCAN+SOC) used 30 vCPU-minutes.", "A calculation may also rest on runs that weren't added for it."]}}